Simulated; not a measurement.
{"formula": "LiPbPuO5", "space_group": "C2/c", "property": "Bader charges", "method": {"name": "r²SCAN+U (U = 1 eV on Pu), with Bader's analysis of the density", "program": "our DFT code", "known_error": "In our tests on over 100 crystals, our DFT code's and VASP's mean charges of an element differed by 0.01 e in the median, and by about 0.3 e at most, in perchlorates, where our DFT code's match a calculation with all the electrons."}, "notes": ["Sites are numbered by element in the order of the structure's list, and are given only where an element's atoms differ by 0.05 e or more.", "A Bader charge is not an oxidation state: in a salt it's usually smaller, and in an alloy it also counts how the atoms share the space.", "Our own script averages the atoms' charges, and gives any maximum of the density on a bond between two like atoms of a non-metal or metalloid to those atoms.", "The values leave out spin–orbit coupling.", "The remaining notes are on the crystal's structure and ground state.", "With spin–orbit coupling a gap in r²SCAN+U is usually too narrow, so it needn't be nearer the real one than the gap without.", "r²SCAN+U can choose the wrong magnetic order, or give one to a crystal that really has none."], "caution": "The crystal's structure or ground state is in some doubt; see the notes after the results.", "values": {"mean_charges_e": {"Li": 0.91, "Pb": 1.49, "Pu": 2.77, "O": -1.03}, "charges_of_unlike_sites_e": {"O1": -1.09, "O2": -0.96, "O3": -1.08}, "mean_basin_volumes_Å3": {"Li": 3.3, "Pb": 23.6, "Pu": 13.1, "O": 16.4}}, "structure": {"cell": {"a": 7.094, "b": 9.471, "c": 8.018, "beta": 115.11}, "sites": [["Li", "4e", 0, 0.0534, 0.25], ["Pb", "4e", 0, 0.435, 0.25], ["Pu", "4c", 0.25, 0.25, 0], ["O", "4e", 0, 0.6784, 0.25], ["O", "8f", 0.0602, 0.1921, 0.0901], ["O", "8f", 0.2459, 0.4453, 0.0932]], "relaxed_in": "r²SCAN+U (U = 1 eV on Pu)", "starting_structure": "a calculated one from the Alexandria database"}, "ground_state": {"method": "r²SCAN+U", "program": "our DFT code", "energy_above_hull_meV_per_atom": 119, "magnetic_order": "antiferromagnetic"}, "notes_on_the_results": {"notes": ["The remaining notes are on the crystal's structure and ground state.", "The ground state's moments on plutonium are the spins alone, without the orbital moments that spin–orbit coupling brings. The real moments on plutonium, and their order, may be quite different, or they may vanish."]}, "run_times": {"this_property": ["Our DFT code, r²SCAN+U single point with Bader charges (16 atoms, 160 k-points, spin-polarised): 64 s on 16 vCPUs (Intel Xeon)."]}}